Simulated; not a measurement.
{"formula": "W3MoSe4S4", "space_group": "P-6m2", "property": "Seebeck coefficient against doping and temperature", "of": {"carriers": "holes"}, "method": {"name": "Boltzmann equation at a constant relaxation time, on HSE06's bands with spin–orbit coupling, as our own script fitted them to its levels and r²SCAN's", "program": "The DFT code and BoltzTraP2 26.3.1", "known_error": "In our tests on 16 doped crystals with gaps under 1 eV in r²SCAN, it missed 66 measured coefficients by 20 μV/K in the median, and nine in ten by under 70. Our checks add no k-points between the lines that a note describes, so a value can occasionally be off by several times what they show, above all where many bands cross near an edge, as in a supercell."}, "notes": ["Each mass is that of one parabolic band with as many holes and the same conductivity or Seebeck coefficient. Those are of the holes alone, and count the undoped crystal's own among them.", "While one sign of carrier conducts, the coefficient depends on how the relaxation time changes with energy, and not on its length. The second set of values has scattering in proportion to the density of states, which in doped crystals missed measurements by more, nearly always falling short, and sometimes had the wrong sign.", "Doping only moves the Fermi level in the static crystal's bands, which is crude at 10²¹ per cm³. Phonon drag and polarons are left out, and whether the crystal can be so doped or so heated isn't calculated.", "The remaining notes are on the crystal's structure and ground state.", "With spin–orbit coupling a gap in r²SCAN+rVV10 is usually too narrow, so it needn't be nearer the real one than the gap without."], "caution": "Some of these results are doubtful; see the notes after them.", "structure": {"cell": {"a": 3.232, "c": 25.639}, "sites": [["W", "1a", 0, 0, 0], ["W", "2h", "1/3", "2/3", 0.2501], ["Mo", "1b", 0, 0, 0.5], ["Se", "2h", "1/3", "2/3", 0.0659], ["Se", "2h", "1/3", "2/3", 0.4344], ["S", "2g", 0, 0, 0.19], ["S", "2g", 0, 0, 0.3103]], "relaxed_in": "r²SCAN+rVV10", "starting_structure": "a calculated one from the Alexandria database"}, "values": {"net_doping_per_cm3": [1e+18, 1e+19, 1e+20, 1e+21], "seebeck_coefficient_microvolt_per_K": {"300 K": [404, 207, 55, 29], "600 K": [479, 283, 118, 61], "900 K": [466, 348, 176, 91]}, "seebeck_coefficient_with_scattering_by_density_of_states_microvolt_per_K": {"300 K": [394, 196, 11, 3], "600 K": [444, 246, 52, 1], "900 K": [448, 283, 92, 6]}, "seebeck_coefficient_by_axis_microvolt_per_K": {"a": {"300 K": [404, 207, 54, 30], "600 K": [479, 282, 117, 60], "900 K": [465, 346, 174, 89]}, "c": {"300 K": [null, null, null, null], "600 K": [null, null, null, null], "900 K": [null, null, null, null]}}, "conductivity_over_relaxation_time_1e18_per_ohm_m_s": {"300 K": [0.049, 0.48, 3.9, 23], "600 K": [0.043, 0.42, 3.6, 23], "900 K": [0.041, 0.37, 3.3, 22]}, "conductivity_over_relaxation_time_by_axis_1e18_per_ohm_m_s": {"a": {"300 K": [0.073, 0.72, 5.8, 34], "600 K": [0.064, 0.63, 5.4, 33], "900 K": [0.061, 0.55, 4.9, 32]}, "c": {"300 K": [null, null, null, null], "600 K": [null, null, null, null], "900 K": [null, null, null, null]}}, "undoped_seebeck_coefficient_microvolt_per_K": {"600 K": -250, "900 K": -201}, "undoped_seebeck_coefficient_with_scattering_by_density_of_states_microvolt_per_K": {"600 K": 171, "900 K": 75}, "undoped_seebeck_coefficient_by_axis_microvolt_per_K": {"a": {"600 K": -250, "900 K": -202}, "c": {"600 K": null, "900 K": null}}, "undoped_conductivity_over_relaxation_time_1e18_per_ohm_m_s": {"600 K": 0.00055, "900 K": 0.019}, "undoped_conductivity_over_relaxation_time_by_axis_1e18_per_ohm_m_s": {"a": {"600 K": 0.00082, "900 K": 0.028}, "c": {"600 K": null, "900 K": null}}, "undoped_carriers_of_each_sign_per_cm3": {"600 K": 5000000000000000.0, "900 K": 1.9e+17}, "fermi_level_below_the_valence_band_top_eV": {"300 K": [-0.07, 0.0, 0.14, 0.47], "600 K": [-0.18, -0.06, 0.12, 0.46], "900 K": [-0.32, -0.14, 0.08, 0.43]}, "conductivity_mass_in_electron_masses": {"300 K": [0.58, 0.59, 0.73, 1.2], "600 K": [0.66, 0.67, 0.78, 1.2], "900 K": [0.75, 0.76, 0.85, 1.3]}, "seebeck_mass_in_electron_masses": {"300 K": [0.5, 0.47, 0.4, 0.95], "600 K": [0.45, 0.44, 0.47, 1.0], "900 K": [0.49, 0.5, 0.56, 1.1]}, "highest_power_factor_over_relaxation_time_1e10_W_per_m_K2_s": {"300 K": null, "600 K": 8.6, "900 K": 19}, "doping_at_that_power_factor_per_cm3": {"300 K": null, "600 K": 1e+21, "900 K": 1e+21}, "seebeck_coefficient_at_that_power_factor_microvolt_per_K": {"300 K": null, "600 K": 61, "900 K": 91}, "with_a_coefficient_of_at_least_100_microvolt_per_K": {"highest_power_factor_over_relaxation_time_1e10_W_per_m_K2_s": {"300 K": 2.1, "600 K": 5.3, "900 K": 17}, "doping_at_that_power_factor_per_cm3": {"300 K": 2e+19, "600 K": 2e+20, "900 K": 7e+20}, "seebeck_coefficient_at_that_power_factor_microvolt_per_K": {"300 K": 172, "600 K": 100, "900 K": 101}}, "gap_of_these_bands_eV": 0.95}, "ground_state": {"method": "r²SCAN+rVV10", "program": "dft", "energy_above_hull_meV_per_atom": 14, "magnetic_order": "none"}, "notes_on_the_results": {"notes": ["The bands are r²SCAN's, corrected by a fit to HSE06's own levels at 35 k-points. Near the edges the fit misses a point that is left out of it by about 2 meV, on average.", "The bands have a gap of 0.95 eV, against a gap of 0.72 eV in r²SCAN with spin–orbit coupling. HSE06 was made self-consistent on a thin k-mesh, which can widen a narrow gap by about 0.05 eV.", "The sums count the calculated bands' states within 1.2 eV of the band edges, with BoltzTraP2's limit on the Fermi function's argument (fd._FD_XMAX) set to 60. For the second set, our script finds the mean squared velocity at each energy in bins of 0.005 meV, on up to eight randomly shifted k-meshes.", "BoltzTraP2 interpolated the bands from 161 k-points that symmetry leaves distinct, and misses further points near the edges by about 2 meV. The crystal's lattice planes lie up to 25.6 Å apart, so each k-point near a band edge was put on a line of 16 across the zone, at right angles to those planes. As a check, the sums were repeated with lines of half as many, and with a Fourier series that is smoother from one line to the next, each time with other random shifts. That changes the given tables of Seebeck coefficients and conductivities by 5% or less, with a coefficient's size taken as at least 86 μV/K and at most 500. Any that it changes by over 5%, or doesn't give, is null, as is an axis's coefficient wherever its conductivity is. So is any mass or power factor that rests on one, or itself changes by over 10%, or whose best doping isn't settled. The values along an axis are null wherever it conducts under 2% as well as the best, since the fit's errors of a few meV can exceed the bands' own dispersion along it.", "The undoped crystal's own electrons and holes change the coefficient by 10 μV/K or more up to 10¹⁸ per cm³ at 900 K, and the second set's often at heavier doping and lower temperature too. Those values hang on the gap, and on giving electrons and holes the same relaxation time.", "The undoped values hang on the gap, and the coefficient above all on the assumption that electrons and holes have the same relaxation time. At 600 and 900 K the two sets disagree even in its sign, so the bands alone don't settle it. At 600 K they hold only for a perfect crystal, since a real one's defects can outnumber so few carriers. At 300 K so few carriers cross the gap that they aren't given.", "The values without an axis are for grains of all orientations side by side. It can conduct under 5% as well along c as it does at best, so the coefficient there is of little use, and a few carriers of the other sign can set it.", "The highest power factor is sought among the dopings of 10¹⁷ to 10²¹ per cm³ that give the coefficient the carriers' own sign, and leave the Fermi level within 0.5 eV of the gap. At 600 and 900 K it is still rising at one of those limits. At 600 and 900 K its coefficient is under 100 μV/K in size, so the carriers' own conduction of heat would leave a poor thermoelectric.", "The remaining notes are on the crystal's structure and ground state.", "The crystal's relaxation began in space group P3m1 with 12 atoms in the primitive cell, and ended within 0.03 Å of the higher symmetry of space group P-6m2.", "At its size, the gap in r²SCAN+rVV10 is typically 20 to 40% too narrow, by our tests, and can be under half the real one."]}, "run_times": {"this_property": ["r²SCAN single point, 2 runs (12 atoms): 10 s (49 k-points) and 26 s (288 k-points) on 4 vCPUs (AMD EPYC).", "r²SCAN single point with band energies (12 atoms, 200 k-points, bands at 91 k-points): 18 s on 16 vCPUs (AMD EPYC).", "r²SCAN single point with band energies (12 atoms, 200 k-points, bands at 12 k-points): 26 s on 4 vCPUs (AMD EPYC).", "r²SCAN+SOC single point with band energies, 5 runs (12 atoms, 162 k-points): from 19 s (bands at 38 k-points) to 67 s (bands at 7 k-points) on 16 vCPUs, summing to 3.1 min.", "Gaussian-process model of a hybrid's correction to the bands, 3 runs: 1 to 2 s each on 4 vCPUs (AMD EPYC), summing to 4 s.", "HSE06+SOC single point with band energies, 3 runs (12 atoms, 25 k-points, light settings): from 3.0 min (bands at 9 k-points) to 6.6 min (bands at 12 k-points) on 16 vCPUs, summing to 13 min.", "r²SCAN+SOC single point with band energies, 2 runs (12 atoms, 162 k-points, bands at 59 k-points): 44 to 48 s each on 16 vCPUs (Intel Xeon).", "BoltzTraP2, band interpolation and Boltzmann transport, 3 runs (12 atoms, 16 bands): from 25 s (93 irreducible k-points) to 69 s (161 irreducible k-points) on 4 vCPUs (AMD EPYC), summing to 2.6 min.", "Together these used 5.1 vCPU-hours."]}}